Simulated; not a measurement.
{"formula": "Cs3Mn2Br7", "space_group": "I4/mmm", "property": "Bader charges", "method": {"name": "r²SCAN+U+rVV10 (U = 1.7 eV on Mn), with Bader's analysis of the density", "program": "our DFT code", "known_error": "In our tests on over 100 crystals, our DFT code's and VASP's mean charges of an element differed by 0.01 e in the median, and by about 0.3 e at most, in perchlorates, where our DFT code's match a calculation with all the electrons."}, "notes": ["A Bader charge is not an oxidation state: in a salt it's usually smaller, and in an alloy it also counts how the atoms share the space.", "Our own script averages the atoms' charges, and gives any maximum of the density on a bond between two like atoms of a non-metal or metalloid to those atoms.", "The remaining notes are on the crystal's structure and ground state.", "In our tests on five chlorides and bromides, the gap in r²SCAN with a U was up to 1.5 eV too narrow.", "r²SCAN+U+rVV10 can choose the wrong magnetic order, or give one to a crystal that really has none."], "structure": {"cell": {"a": 5.381, "c": 28.224}, "sites": [["Cs", "2a", 0, 0, 0], ["Cs", "4e", 0, 0, 0.1817], ["Mn", "4e", 0, 0, 0.4029], ["Br", "2b", 0, 0, 0.5], ["Br", "4e", 0, 0, 0.309], ["Br", "8g", 0, 0.5, 0.0935]], "relaxed_in": "r²SCAN+U+rVV10 (U = 1.7 eV on Mn)", "starting_structure": "a calculated one from the Alexandria database"}, "values": {"mean_charges_e": {"Cs": 0.85, "Mn": 1.37, "Br": -0.75}, "mean_basin_volumes_Å3": {"Cs": 38.0, "Mn": 12.2, "Br": 37.3}}, "ground_state": {"method": "r²SCAN+U+rVV10", "program": "our DFT code", "energy_above_hull_meV_per_atom": 14, "magnetic_order": "antiferromagnetic"}, "notes_on_the_results": {"notes": ["The basins leave out 2% of the cell, where the density is under 0.001 electrons per bohr³."]}, "run_times": {"this_property": ["Our DFT code, r²SCAN+U+rVV10 single point with Bader charges (24 atoms, 48 k-points, spin-polarised): 74 s on 16 vCPUs (Intel Xeon)."]}}